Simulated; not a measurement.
{"formula": "VNiRuGa", "space_group": "F-43m", "property": "relaxed structure and formation energy", "method": {"name": "r²SCAN", "program": "dft", "known_error": "On magnetic metals in our tests, it missed measured formation enthalpies by 0.08 eV per atom and volumes by 2% on average. Its competing phases and elements may have used any of our builds. Put on one zero, their energies agreed within 0.13 meV per atom in nine of ten, but about one magnetic run in fifty ended in another state."}, "notes": ["A learned potential took the relaxation's first steps, and DFT finished it. No distortion of lower symmetry was looked for, except any that an order of spins or orbitals brings, so the crystal may be unstable against one.", "The hull is built from a list of measured and predicted phases of these elements, in the same method. Most of those were relaxed by a learned potential and then loosely by DFT, which in a few left the potential's cell as it was.", "In our tests the cohesive energies of 22 transition metals missed by 0.4 eV per atom on average, and a compound carries its elements' errors in proportion.", "The states at the Fermi level are averaged over about 0.1 eV.", "Our list of phases has no other structure of this formula, so none was compared.", "r²SCAN can give a metal moments that are too large, or that the real one lacks, and can choose the wrong order."], "values": {"formation_energy_eV_per_atom": -0.384, "energy_above_hull_meV_per_atom": 52, "cohesive_energy_eV_per_atom": 5.0, "band_gap_eV": 0.0, "states_at_fermi_level_per_eV_per_atom": 0.16, "unenhanced_sommerfeld_coefficient_mJ_per_K2_per_mol_of_atoms": 0.37, "density_g_per_cm3": 9.08, "volume_Å3_per_atom": 12.82, "magnetic_order": "ferromagnetic", "kind_of_order_is_decided_in_this_method": true, "net_moment_μB_per_formula_unit": 2.0, "dimensions_of_bonding": 3, "is_polar": false, "nearest_neighbours_Å": {"Ni–Ga": 2.55, "V–Ni": 2.55, "V–Ru": 2.55}, "neighbours": {"V": "4 Ni at 2.55 Å, 4 Ru at 2.55 Å and 6 Ga at 2.95 Å", "Ni": "4 V at 2.55 Å, 4 Ga at 2.55 Å and 6 Ru at 2.95 Å", "Ru": "4 V at 2.55 Å, 4 Ga at 2.55 Å and 6 Ni at 2.95 Å", "Ga": "4 Ni at 2.55 Å, 4 Ru at 2.55 Å and 6 V at 2.95 Å"}, "lowest_mixture_of_other_formulas": [{"formula": "Ru2VGa", "space_group": "Fm-3m", "share_of_atoms": 0.381, "formation_energy_eV_per_atom": -0.554, "structure_is_from": "the Materials Project"}, {"formula": "Ni13Ga9", "space_group": "C2/m", "share_of_atoms": 0.364, "formation_energy_eV_per_atom": -0.376, "structure_is_from": "the Materials Project"}, {"formula": "V5Ru2", "space_group": "C2/m", "share_of_atoms": 0.209, "formation_energy_eV_per_atom": -0.361, "structure_is_by_analogy": true}, {"formula": "VNi6Ga", "space_group": "P4/mmm", "share_of_atoms": 0.046, "formation_energy_eV_per_atom": -0.279, "structure_is_from": "the Materials Project"}], "energy_above_that_mixture_meV_per_atom": 52}, "structure": {"cell": {"a": 5.898}, "sites": [["V", "4a", 0, 0, 0], ["Ni", "4c", 0.25, 0.25, 0.25], ["Ru", "4d", 0.75, 0.75, 0.75], ["Ga", "4b", 0.5, 0.5, 0.5]], "relaxed_in": "r²SCAN", "before_relaxation": {"source": "a calculated one from the Open Quantum Materials Database", "space_group": "F-43m", "cell": {"a": 5.927}, "sites": [["V", "4a", 0, 0, 0], ["Ni", "4c", 0.25, 0.25, 0.25], ["Ru", "4d", 0.75, 0.75, 0.75], ["Ga", "4b", 0.5, 0.5, 0.5]]}}, "notes_on_the_results": {"notes": ["The formation energy is relative to bcc V, ferromagnetic fcc Ni, hcp Ru and α-Ga.", "It has no gap, as the valence and conduction bands overlap, by at least 0.55 eV."]}, "run_times": {"relaxation_and_ground_state": ["The learned potential PET-OMat, first guess at the structure, which DFT may not use (4 atoms): 9 s on 4 vCPUs (AMD EPYC).", "r²SCAN single point, 13 runs: from 6 s (4 atoms, 9×9×9 k-mesh, light settings) to 62 s (16 atoms, 216 k-points, spin-polarised, light settings) on 4 vCPUs (Intel Xeon), summing to 5.3 min.", "r²SCAN single point, 2 runs (16 atoms, spin-polarised): 21 s (216 k-points, light settings) and 50 s (432 k-points) on 16 vCPUs (Intel Xeon).", "r²SCAN relaxation (4 atoms, 9×9×9 k-mesh, spin-polarised, 4 steps): 11 s on 4 vCPUs (Intel Xeon).", "r²SCAN relaxation, 4 runs (spin-polarised): from 10 s (4 atoms, 16×16×16 k-mesh, 4 steps) to 35 s (16 atoms, 200 k-points, 5 steps) on 16 vCPUs (Intel Xeon), summing to 70 s.", "r²SCAN single point with band energies, 4 runs (4 atoms, 16×16×16 k-mesh, spin-polarised): from 20 s (bands at 8 k-points) to 28 s (bands at 145 k-points) on 4 vCPUs (Intel Xeon), summing to 94 s.", "r²SCAN single point with band energies (4 atoms, 16×16×16 k-mesh, bands at 413 k-points, spin-polarised): 14 s on 16 vCPUs (Intel Xeon).", "Together these used 70 vCPU-minutes."]}}